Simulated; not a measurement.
{"formula": "LaMg6Ge2", "space_group": "P4/mmm", "property": "Bader charges", "method": {"name": "r²SCAN, with Bader's analysis of the density", "program": "our DFT code", "known_error": "In our tests on over 100 crystals, our DFT code's and VASP's mean charges of an element differed by 0.01 e in the median, and by about 0.3 e at most, in perchlorates, where our DFT code's match a calculation with all the electrons."}, "notes": ["Sites are numbered by element in the order of the structure's list, and are given only where an element's atoms differ by 0.05 e or more.", "A Bader charge is not an oxidation state: in a salt it's usually smaller, and in an alloy it also counts how the atoms share the space.", "Our own script averages the atoms' charges, and gives any maximum of the density on a bond between two like atoms of a non-metal or metalloid to those atoms.", "Electrons between the atoms, as in an electride, count as an atom's unless the density has a maximum there."], "structure": {"cell": {"a": 4.376, "c": 10.541}, "sites": [["La", "1a", 0, 0, 0], ["Mg", "1b", 0, 0, 0.5], ["Mg", "1d", 0.5, 0.5, 0.5], ["Mg", "4i", 0, 0.5, 0.2781], ["Ge", "2h", 0.5, 0.5, 0.12]], "relaxed_in": "r²SCAN", "starting_structure": "a calculated one from the Alexandria database"}, "values": {"mean_charges_e": {"La": 1.41, "Mg": 0.55, "Ge": -2.36}, "charges_of_unlike_sites_e": {"Mg1": -0.26, "Mg2": -0.79, "Mg3": 1.09}, "mean_basin_volumes_Å3": {"La": 24.9, "Mg": 16.8, "Ge": 38.1}}, "ground_state": {"method": "r²SCAN", "program": "our DFT code", "energy_above_hull_meV_per_atom": 32, "magnetic_order": "none"}, "run_times": {"this_property": ["Our DFT code, r²SCAN single point with Bader charges (9 atoms, 432 k-points): 22 s on 4 vCPUs (AMD EPYC)."]}}